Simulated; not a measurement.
{"formula": "La2RuSn4", "space_group": "Amm2", "property": "electric field gradients and quadrupole couplings", "method": {"name": "r²SCAN", "program": "dft", "known_error": "In our tests on 74 crystals, 83 quadrupole couplings of various elements lay typically 10% from the measured ones, and within 25% four times in five, though small ones can be far off."}, "notes": ["The gradients are for atoms at rest. Vzz is the tensor's principal value of largest size. A coupling is the size of eQVzz/h, for the isotope's tabulated quadrupole moment Q (Stone, IAEA, INDC(NDS)-0833, 2021). A site's number counts its element's sites in the structure's order.", "Spin–orbit coupling is left out, which can move the gradients at and beside Sn. In our tests it moved some heavy elements' by next to nothing, and Bi's in Bi₂Se₃ by over half."], "caution": "Some of these results are doubtful; see the notes after them.", "structure": {"cell": {"a": 4.628, "b": 4.716, "c": 17.349}, "sites": [["La", "2a", 0, 0, 0], ["La", "2b", 0.5, 0, 0.2073], ["Ru", "2a", 0, 0, 0.7969], ["Sn", "2a", 0, 0, 0.3634], ["Sn", "2a", 0, 0, 0.6482], ["Sn", "2b", 0.5, 0, 0.535], ["Sn", "2b", 0.5, 0, 0.8642]], "relaxed_in": "r²SCAN", "starting_structure": "a calculated one from the Materials Project"}, "values": {"sites": {"La1": {"Vzz_1e21_V_per_m2": -3.72, "asymmetry": 0.41, "Vzz_axis": "along c (towards a neighbouring Ru)", "isotope": "139La", "quadrupole_coupling_size_MHz": 18.5, "highest_NQR_line_MHz": 3.9}, "La2": {"Vzz_1e21_V_per_m2": 4.07, "asymmetry": 0.57, "Vzz_axis": "along c", "isotope": "139La", "quadrupole_coupling_size_MHz": 20.3, "highest_NQR_line_MHz": 4.19}, "Ru": {"Vzz_1e21_V_per_m2": -3.45, "asymmetry": 0.23, "isotope": "101Ru", "quadrupole_coupling_size_MHz": 38.3, "highest_NQR_line_MHz": 11.4}, "Sn1": {"Vzz_1e21_V_per_m2": 30.2, "asymmetry": 0.11}, "Sn2": {"Vzz_1e21_V_per_m2": 13.1, "asymmetry": 0.09}, "Sn3": {"Vzz_1e21_V_per_m2": -18.9, "asymmetry": 0.55}, "Sn4": {"Vzz_1e21_V_per_m2": 33.8, "asymmetry": 0.17}}}, "ground_state": {"method": "r²SCAN", "program": "dft", "energy_above_hull_meV_per_atom": 42, "magnetic_order": "none"}, "notes_on_the_results": {"notes": ["At Ru, Sn1, Sn2, Sn3 and Sn4, a coarser mesh of k-points may change the gradient by up to a quarter, or by 0.04 × 10²¹ V/m² where it is small.", "The remaining notes are on the crystal's structure and ground state.", "The crystal lies 42 meV per atom above another structure of this formula, one built by analogy in space group Pnma."]}, "run_times": {"this_property": ["r²SCAN single point with electric field gradients, 2 runs (7 atoms): 19 s (1,080 k-points) and 49 s (2,240 k-points) on 16 vCPUs (AMD EPYC)."]}}